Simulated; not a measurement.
{"formula": "Rb2TlI3", "space_group": "C2/m", "property": "relaxed structure and formation energy", "method": {"name": "r²SCAN+rVV10", "program": "our DFT code"}, "notes": ["A learned potential took the relaxation's first steps, and DFT finished it. No distortion of lower symmetry was looked for, except any that an order of spins or orbitals brings, so the crystal may be unstable against one.", "The values with spin–orbit coupling rest on a further run, with no atom moved. All the others leave it out. In our tests on six compounds, our DFT code and VASP differed by 0.01 eV per atom on average in the coupling's effect on the formation energy.", "The hull is built from a list of measured and predicted phases of these elements, in the same method. Most of those were relaxed by a learned potential and then loosely by DFT, which in a few left the potential's cell as it was.", "Without spin–orbit coupling, which lowers free atoms of Tl, Pb, Bi and Po, the cohesive energy is too high.", "A label such as Rb1 counts that element's sites, in the structure's order.", "The formation energy is relative to bcc Rb, hcp Tl and solid I₂.", "Our list of phases has no other structure of this formula, so none was compared.", "Without spin–orbit coupling, the gap in r²SCAN+rVV10 of a halide of Tl or Pb is typically about 10% too narrow.", "With spin–orbit coupling a gap in r²SCAN+rVV10 is usually too narrow, so it needn't be nearer the real one than the gap without."], "structure": {"cell": {"a": 8.798, "b": 15.244, "c": 8.808, "beta": 109.47}, "sites": [["Rb", "2a", 0, 0, 0], ["Rb", "2d", 0, 0.5, 0.5], ["Rb", "4g", 0, 0.3351, 0], ["Tl", "4h", 0, 0.1673, 0.5], ["I", "4i", 0.2402, 0, 0.7412], ["I", "8j", 0.249, 0.1701, 0.2576]], "relaxed_in": "r²SCAN+rVV10", "before_relaxation": {"source": "a calculated one from the Alexandria database", "space_group": "C2/m", "cell": {"a": 9.008, "b": 15.613, "c": 9.006, "beta": 109.48}, "sites": [["Rb", "2a", 0, 0, 0], ["Rb", "2d", 0, 0.5, 0.5], ["Rb", "4g", 0, 0.3342, 0], ["Tl", "4h", 0, 0.1672, 0.5], ["I", "4i", 0.2403, 0, 0.7423], ["I", "8j", 0.2491, 0.1703, 0.2584]]}}, "values": {"formation_energy_eV_per_atom": -1.37, "energy_above_hull_meV_per_atom": 12, "cohesive_energy_eV_per_atom": 2.77, "band_gap_eV": 3.81, "gap_is_direct": true, "least_direct_gap_eV": 3.81, "density_g_per_cm3": 4.51, "volume_Å3_per_atom": 46.41, "magnetic_order": "none", "formation_energy_with_spin_orbit_eV_per_atom": -1.331, "band_gap_with_spin_orbit_eV": 3.42, "least_direct_gap_with_spin_orbit_eV": 3.42, "dimensions_of_bonding": 3, "is_polar": false, "nearest_neighbours_Å": {"Tl–I": 3.53, "Rb–I": 3.59}, "neighbours": {"Rb1": "6 I (2 at 3.59 and 4 at 3.65 Å) [RbI₆ octahedron]", "Rb2": "6 I (2 at 3.60 and 4 at 3.61 Å) [RbI₆ octahedron]", "Rb3": "6 I (2 at 3.60, 2 at 3.64 and 2 at 3.66 Å) [RbI₆ octahedron]", "Tl": "6 I at 3.53 Å [TlI₆ octahedron]", "I1": "2 Tl at 3.53 Å and 4 Rb (1 at 3.59, 1 at 3.60 and 2 at 3.64 Å)", "I2": "2 Tl at 3.53 Å and 4 Rb at 3.60 to 3.66 Å"}, "lowest_mixture_of_other_formulas": [{"formula": "RbI", "space_group": "Fm-3m", "share_of_atoms": 0.667, "formation_energy_eV_per_atom": -1.71, "structure_is_from": "the Materials Project"}, {"formula": "TlI", "space_group": "Cmcm", "share_of_atoms": 0.333, "formation_energy_eV_per_atom": -0.724, "structure_is_from": "the Materials Project"}], "energy_above_that_mixture_meV_per_atom": 12}, "notes_on_the_results": {"notes": ["Through its 6 I, Tl shares edges with 3 Tl. That count leaves out Rb.", "The relaxed crystal is itself among the listed phases, one from Alexandria.", "No moments survive from a start with parallel spins.", "The band gap is direct, at the zone-boundary point k = (0, 0, 0.5). Here k is in the reciprocal axes of the conventional cell."], "on_the_method": {"known_error": "On compounds with a large volume per atom in our tests, it missed measured formation enthalpies by 0.06 eV per atom and volumes by 1.7% on average. Its competing phases and elements may have used any of our builds. Put on one zero, their energies agreed within 0.13 meV per atom in nine of ten, but about one magnetic run in fifty ended in another state."}}, "run_times": {"relaxation_and_ground_state": ["The learned potential PET-MAD, first guess at the structure, which DFT may not use (12 atoms): 12 s on 4 vCPUs (Intel Xeon).", "Our DFT code, r²SCAN+rVV10 single point (12 atoms, 3×3×3 k-mesh, spin-polarised): 7 s on 16 vCPUs (Intel Xeon).", "Our DFT code, r²SCAN+rVV10 single point (12 atoms, 18 k-points): 19 s on 4 vCPUs (Intel Xeon).", "Our DFT code, r²SCAN+rVV10 relaxation, 2 runs (12 atoms): 11 s (3×3×3 k-mesh, 5 steps) and 16 s (80 k-points, 2 steps) on 16 vCPUs (Intel Xeon).", "Our DFT code, r²SCAN+rVV10 single point with band energies, 2 runs (12 atoms, 3×3×3 k-mesh): 8 s (bands at 20 k-points) and 25 s (bands at 49 k-points) on 16 vCPUs (Intel Xeon).", "Our DFT code, r²SCAN+rVV10+SOC single point with band energies, 2 runs (12 atoms, 18 k-points): 21 s (with a search for the band edges over many further k-points) and 25 s (bands at 9 k-points) on 16 vCPUs (Intel Xeon).", "Together these used 32 vCPU-minutes."]}}